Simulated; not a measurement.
{"formula": "Zr8Pd3In", "space_group": "P4/mmm", "property": "orbital make-up of the electronic states", "method": {"name": "r²SCAN, with Löwdin's projections of the states", "program": "our DFT code", "known_error": "In our tests on 61 crystals, our DFT code and VASP agreed within 0.05 eV on a centre and 1 point on a share nine times in ten, but another choice of orbitals often changes a share by 10 to 60% of itself, and typically moves a centre by 0.1 eV, or by 0.3 for an early metal's d and 0.7 for a metal's p."}, "notes": ["Our DFT code projects the states on free atoms' orbitals, made orthogonal by Löwdin's method, and our own script averages over energy, so counts and shares are approximate.", "A shell's centre is the mean energy of the middle 80% of its filled states, over all its element's atoms, and its marks are the means around their 10% and 90% points. Its count includes its share of the bonds, so a formally empty shell has one too.", "Energies are from the Fermi level, and states are counted down to −12 eV, or −17 for Zr 4d, In 5s and In 5p. A shell may have gaps between its marks, so its centre is a mean and needn't be a level. Weight in a distant band can pull a mark far out, and the centre too.", "Densities of states are of both spins, and are converged to about 5%, except beside narrow peaks and in dips. Those at the Fermi level are averaged over about 0.1 eV, so beside a steep edge they take in its tail.", "The rest of the states lies in shells that aren't named, such as most elements' outer s, or in no orbital, as between the atoms. Most metals' empty p shells aren't projected on, so their neighbours' counts and shares take in part of that weight.", "These states are calculated without spin–orbit coupling, which would split In 5p."], "values": {"filled_shells": {"Zr 4d": {"electrons_per_atom": 3.0, "centre_eV": -1.71, "lower_mark_eV": -4.2, "upper_mark_eV": -0.4}, "Pd 4d": {"electrons_per_atom": 9.2, "centre_eV": -3.85, "lower_mark_eV": -4.6, "upper_mark_eV": -2.4}, "In 5s": {"electrons_per_atom": 1.1, "centre_eV": -6.17, "lower_mark_eV": -8.1, "upper_mark_eV": -2.9}, "In 5p": {"electrons_per_atom": 2.3, "centre_eV": -2.7, "lower_mark_eV": -6.1, "upper_mark_eV": -0.7}}, "states_at_the_fermi_level_per_eV_per_atom": 0.73, "mean_states_per_eV_per_atom_in_ranges_from_the_fermi_level": {"−1.5 to 0 eV": 0.98, "−0.3 to 0 eV": 0.66, "0 to 0.3 eV": 0.73, "0 to 1.5 eV": 1.1}, "shares_at_the_fermi_level_percent": {"Zr 4d": 71, "Pd 4d": 9, "In 5p": 5, "the rest": 15}, "states_at_the_fermi_level_per_eV_per_atom_of_its_element": {"Zr 4d": 0.79, "Pd 4d": 0.26, "In 5s": 0.022, "In 5p": 0.42}}, "structure": {"cell": {"a": 3.332, "c": 22.417}, "sites": [["Zr", "2g", 0, 0, 0.1657], ["Zr", "2g", 0, 0, 0.3173], ["Zr", "2h", 0.5, 0.5, 0.0755], ["Zr", "2h", 0.5, 0.5, 0.4094], ["Pd", "1a", 0, 0, 0], ["Pd", "2h", 0.5, 0.5, 0.2419], ["In", "1b", 0, 0, 0.5]], "relaxed_in": "r²SCAN", "starting_structure": "a calculated one, made by putting other elements into a structure from the Materials Project or the Crystallography Open Database and relaxing it with the learned potential PET-OMat"}, "ground_state": {"method": "r²SCAN", "program": "our DFT code", "energy_above_hull_meV_per_atom": 24, "magnetic_order": "none"}, "notes_on_the_results": {"notes": ["Within 1.5 eV of the Fermi level the density of states, per eV and atom and averaged over about 0.1 eV, is highest (1.68) at +1.10 eV. Within 1.5 eV of the Fermi level it is lowest (0.48) at +0.40 eV."]}, "run_times": {"this_property": ["Our DFT code, r²SCAN single point with density of states (12 atoms, 363 k-points, 1,200-point k-mesh for the density of states): 22 s on 16 vCPUs (AMD EPYC)."]}}